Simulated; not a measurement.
{"formula": "Li3Sr2TaN4", "space_group": "Pnnm", "property": "effective masses", "method": {"name": "r²SCAN without spin–orbit coupling or phonons, as the bare bands' conductivity masses, averaged over each edge's carriers at 300 K", "program": "The DFT code and BoltzTraP2 26.3.1", "known_error": "In our tests against HSE06 with spin–orbit coupling, r²SCAN's mean masses were 8% off for the electrons of 12 semiconductors and 13% off for the holes of nine, which were mostly too light."}, "notes": ["A carrier's mass is the harmonic mean over directions.", "The distance to the next band is the least at one k-point, among the states within 0.1 eV of the edge.", "Coordinates of k are in the reciprocal axes of the conventional cell.", "The remaining notes are on the crystal's structure and ground state.", "The gap in r²SCAN is typically 20 to 30% too narrow, by our tests."], "values": {"electron_mass_mₑ": 0.84, "electron_masses_by_direction_mₑ": {"along a": 0.7, "along c": 0.71, "along b": 1.4}, "electron_density_of_states_mass_mₑ": 1.3, "effective_density_of_conduction_states_at_300_K_per_cm3": 3.9e+19, "conduction_bottom_at": "near k = (0.37, 0, 0)", "distance_to_the_next_conduction_band_eV": 0.0, "hole_mass_mₑ": 1.8, "hole_masses_by_direction_mₑ": {"along c": 0.89, "along b": 2.5, "along a": 8.1}, "hole_density_of_states_mass_mₑ": 3.5, "effective_density_of_valence_states_at_300_K_per_cm3": 1.7e+20, "valence_top_at": "near k = (0.37, 0, 0)", "distance_to_the_next_valence_band_eV": 0.0}, "structure": {"cell": {"a": 8.683, "b": 8.973, "c": 6.977}, "sites": [["Li", "4g", 0.2043, 0.422, 0], ["Li", "8h", 0.0205, 0.3661, 0.2388], ["Sr", "4e", 0, 0, 0.2607], ["Sr", "4g", 0.2403, 0.7525, 0], ["Ta", "4g", 0.2864, 0.1373, 0], ["N", "4g", 0.0754, 0.2217, 0], ["N", "4g", 0.4534, 0.2827, 0], ["N", "8h", 0.1975, 0.5193, 0.2653]], "relaxed_in": "r²SCAN", "starting_structure": "a calculated one from the Materials Project"}, "ground_state": {"method": "r²SCAN", "program": "dft", "energy_above_hull_meV_per_atom": 0, "magnetic_order": "none"}, "run_times": {"this_property": ["r²SCAN single point with band energies, 6 runs (40 atoms, 16 k-points): from 16 s (bands at 26 k-points) to 60 s (bands at 320 k-points) on 16 vCPUs (AMD EPYC), summing to 4.3 min.", "r²SCAN single point with band energies (40 atoms, 16 k-points, bands at 1 k-point): 28 s on 4 vCPUs (AMD EPYC).", "BoltzTraP2, band interpolation and Boltzmann transport (40 atoms, 9 bands, 511 irreducible k-points): 16 s on 4 vCPUs (AMD EPYC).", "Together these used 72 vCPU-minutes."]}}